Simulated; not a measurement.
{"step": "Ir(MeCp)(chd)* → Ir(cyclo[CH2CHCHCHCHCH])(MeCp)* + H*", "covered_by": "H*, 10 in the cell, or 5.5 a nm²", "abbreviations": {"MeCp": "methylcyclopentadienyl, C6H7", "chd": "1,3-cyclohexadiene, C6H8"}, "face": "Ir(211)", "about": "Part of a network of reactions for the thermal atomic layer deposition of Ir on itself. The slab was cut from the crystal at rev-vdW-DF2's lattice (a = 3.859 Å), and is 8.5 Å thick, with its lowest 50% of atoms held. It has (111) terraces three atoms wide, between (100) steps. In rev-vdW-DF2's tests of this slab with Cl, CO and an adatom, a finer k-mesh than the energies' moved an energy of adsorption by up to 0.008 eV (0.4%), a wider cell (where the site was the same) by 0.009 eV (0.5%), and more held layers by 0.02 eV (1.2%), where the percentages are of those energies' mean size.", "method": "Plane-wave PAW DFT in our DFT code. rev-vdW-DF2 made the structures and vibrations, from starts that learned potentials proposed, and r²SCAN+rVV10, optB88-vdW and RPBE are single points on those structures. optB88-vdW is close kin to rev-vdW-DF2, so their agreement shows little. RPBE has no dispersion, so it binds large fragments too weakly, to the slab and to each other. A star marks what is adsorbed. Energies are electronic, with no zero-point energy unless they say so. PET-MAD ran with D3 dispersion. The slab is Ir120, with its lowest 60 atoms held, in a cell of 1.82 nm² by 25 Å, with a dipole correction. Its k-mesh is 2×2 shifted for structures and 2×2 shifted for energies, which are extrapolated from a Gaussian smearing of 0.2 eV. Each energy had a search for lower electronic states. rev-vdW-DF2's also tested for a magnet, and the other methods have spin only where it found one. In a bond or a structure the slab's atoms are marked (s) and the layer's (l), and z is from the slab's highest atom under the layer alone. Atoms count as bonded within 1.22 times the sum of their covalent radii plus 0.1 Å, and hollows of different stacking aren't told apart. Wavenumbers are with the slab held still, so by the reduced mass the stretch of a bond to one of its atoms is too low, by up to about half where that atom is much the lighter. The layer is held still too, so the stretch of a heavy atom's bond to one of its light atoms can be several times too low. The layer's copies are spectators, and whatever the equation names is added to them. Every structure has that same count, which stay whole on the slab but are arranged anew, and its energy is taken against the layer alone, as its own search arranged it, which needn't be the lowest way. What is added can squeeze the spectators into the rest of a small cell, which can cost more than on a wide face at this coverage. Only a metal atom that is added, bare or in a complex, may bond to spectators, and not if one of its ligands is their like. Any other bond to one counts as another species, and so as another step. Whether such a layer would form, or last at a process's temperature, isn't tested here. Each reactant and product is at its lowest found, in a cell of its own with the whole layer. But Ir(MeCp)(chd)* was sought by landing the free molecule, so a lower form may lie behind a barrier. A path may pass through such a form, and the values still count from the given one.", "the_layer_alone_in_rev-vdW-DF2": {"copies_by_their_bonds": {"H to 2 Ir": 10}}, "search": "The learned potential PET-MAD began 18 scans and 40 guesses with the bonds half made, tried tops in 112 further arrangements of the spectators, and refined the lowest. DFT tried 3 of its lowest paths, and a lower one may exist. Moves between sites, of the spectators too, are taken to be faster than the step.", "known_errors": ["Against 15 barriers of small molecules on Ru, Rh, Ir and NiAl, derived from measurements (three are those of functionals that match molecular beams, one of them RPBE), the mean absolute error was 0.41 eV (46% of the mean size) in rev-vdW-DF2, 0.50 (55%) in r²SCAN+rVV10, 0.35 (39%) in optB88-vdW and 0.16 (18%) in RPBE. On average rev-vdW-DF2 put the 7 from the gas 0.56 eV (77%) too low, the 5 splittings on the surface 0.29 eV (31%) too low and the 3 recombinations 0.28 eV (22%) too high. In rev-vdW-DF2, 29 differences between them of over 0.2 eV (0.87 on average) were 58% off, and 86% had the right sign. So rev-vdW-DF2 missed our pass mark (0.2 eV and 25%, with differences under 50% off and 85% right in sign). RPBE met it. Trends between faces are barely tested. No measured case had a halogen, a precursor or a large ligand, or was on Mo or a silicide.", "In all 26 whole reactions that were checked against tabulated enthalpies (of metal halides, carbonyls and RuO₄), all four methods put the way from the gaseous precursor to the film too far uphill, by a mean 1.6 to 1.9 eV a molecule (47% to 57% of the mean size). Their spread doesn't show this error, and how it's shared among the steps is unknown.", "That check is of clean faces. Among spectators only two values were checked, water's binding among O on Ru and CO's barrier to burning among O on Rh (with 0.44 of a layer, against the measured 0.5), and the mean absolute error was 0.18 eV (20% of the mean size) in rev-vdW-DF2, 0.33 (37%) in r²SCAN+rVV10, 0.18 (21%) in optB88-vdW and 0.27 (30%) in RPBE. These are too few for a pass.", "A lower arrangement may exist. A fragment that is no step's reactant has seldom had such a start.", "Of 161 random states and tops on covered faces, a search twice as long from another seed found one lower by over 0.1 eV for 29 (18%), by 1.12 eV at most, and only a higher one for 25. It found one for 1 of the 2 that had none.", "In 14 random cases with no spin in the narrower cells, VASP's r²SCAN+rVV10 gave the saddles' heights over their two ends within 0.008 eV of this program's on average (1.0% of their mean size), and 0.04 eV at worst."], "outcome": "The top is a saddle that was converged on DFT's forces, with a negative curvature along its mode. DFT relaxations from its two sides gave the structures before and after it. Those could stop at 0.05 eV/Å, so either may be a shelf and no true minimum.", "top_above_the_reactants_eV": {"covered": {"rev-vdW-DF2": 0.5, "r²SCAN+rVV10": 0.47, "optB88-vdW": 0.56, "RPBE": 0.6, "range": "0.13 eV, 24% of their mean size (0.09 eV without RPBE)"}}, "top_above_the_free_molecule_eV": {"covered": {"rev-vdW-DF2": -3.07, "r²SCAN+rVV10": -3.73, "optB88-vdW": -2.86, "RPBE": 0.2, "range": "3.93 eV, 159% of their mean size (0.87 eV without RPBE)", "signs": "differ, but only by RPBE's"}}, "entrance": "PET-MAD pressed the molecule through the layer onto the slab and lifted it off in several ways, and DFT relaxed only the highest point of the lowest one or two, with the height of its centre held and springs that keep its bonds from stretching far, which can raise it. A point whose layer then moved by over 0.8 Å is passed over, so the easiest way in may be lower. It lay 2.9 Å from the slab, and at -1.09 eV against the free molecule in rev-vdW-DF2. So no clear barrier over the gas was seen, but the potential may hide one further in. The layer moved by up to 0.6 Å in that relaxation, so a point further in may lie higher.", "rates": {"about": "By transition-state theory, at kT/h over the highest in free energy of the top and the two sides, with no tunnelling, diffusion or count of equivalent paths. Where two fragments meet, a constant is per site, and is to be multiplied by both coverages. The adsorbate's atoms vibrate harmonically on a rigid slab, with imaginary modes and those under 50 cm⁻¹ raised to that, which understates the entropy of what is loosely bound. They leave out the layer's own vibrations and the entropy of its arrangements. The products apart have no energy here, so no rise to them is counted.", "°C": [200, 300, 400], "forward": {"rev-vdW-DF2_zero_point_change_to_the_top_eV": -0.07, "rev-vdW-DF2_prefactor_over_the_top_at_300_°C_per_s": "5.3e+12", "log10_rate_constant_per_s": {"rev-vdW-DF2": [8.2, 9.0, 9.6], "r²SCAN+rVV10": [8.5, 9.3, 9.8], "optB88-vdW": [7.5, 8.5, 9.1], "RPBE": [7.0, 8.1, 8.8], "range": [1.5, 1.2, 1.0], "range_without_RPBE": [1.0, 0.8, 0.7]}}, "from_the_gas": {"about": "Of an ideal gas that is trapped at every collision, and then either leaves or takes this step, on 15 sites a nm². It assumes a free way to where the path begins, which may be a ready hole in the layer, so the real chance may be orders of magnitude lower.", "collisions_per_site_and_s_at_10_Pa": [4300.0, 3900.0, 3600.0], "log10_chance_per_collision_if_the_way_in_is_free": {"rev-vdW-DF2": [0.0, 0.0, 0.0], "r²SCAN+rVV10": [0.0, 0.0, 0.0], "optB88-vdW": [0.0, 0.0, 0.0], "RPBE": [-9.4, -9.0, -8.8], "range": [9.4, 9.0, 8.8], "range_without_RPBE": [0.0, 0.0, 0.0]}}}, "in_rev-vdW-DF2": {"apart": {"Ir(MeCp)(chd)*": "Ir to 5 Ir; C to 1 Ir (×6)", "H*": "H to 2 Ir"}, "along_the_path": {"before": {"eV_against_the_top_on_the_structures_mesh": -0.29, "parting_C24–H25_Å": 1.1, "bonded": "Ir to 5 Ir; C to 1 Ir (×6)"}, "top": {"eV_against_the_top_on_the_structures_mesh": 0.0, "parting_C24–H25_Å": 1.16, "bonded": "Ir to 5 Ir; C to 1 Ir (×6)"}, "after": {"eV_against_the_top_on_the_structures_mesh": -0.63, "parting_C24–H25_Å": 2.19, "bonded": "Ir to 5 Ir; C to 1 Ir (×7); H to 2 Ir"}}, "at_the_top": {"bonds_to_the_slab_Å": {"Ir1–Ir(s)": [2.62, 2.63, 2.81, 2.86, 3.02], "C6–Ir(s)": [2.24], "C9–Ir(s)": [2.11], "C11–Ir(s)": [2.16], "C13–Ir(s)": [2.24], "C15–Ir(s)": [2.15], "C27–Ir(s)": [2.16]}, "own_bonds_Å": {"C2–C6": 1.51, "Ir1–C7": 2.23, "C6–C7": 1.53, "C7–C9": 1.52, "C9–C11": 1.52, "C6–C13": 1.44, "C11–C13": 1.47, "Ir1–C17": 2.29, "C15–C17": 1.47, "Ir1–C19": 2.16, "C17–C19": 1.42, "C19–C21": 1.51, "C21–C24": 1.52, "C24–H25": 1.16, "C15–C27": 1.48, "C24–C27": 1.51}, "bader_charge_e": -0.15, "bader_charges_e": {"Ir1": 0.19, "C2": 0.03, "C6": -0.06, "C7": -0.09, "C9": -0.09, "C11": -0.09, "C13": -0.1, "C15": -0.08, "C17": -0.09, "C19": -0.09, "C21": 0.06, "C24": -0.01, "C27": -0.1}, "work_function_eV": {"the_layer_alone": 5.71, "with_it": 4.41}, "wavenumbers_cm-1": "160i 66 82 115 127 129 151 161 177 205 235 246 261 321 335 360 404 414 434 458 514 538 577 592 619 633 705 729 793 812 834 841 849 852 877 889 901 915 928 948 963 979 992 996 1001 1012 1045 1081 1101 1122 1127 1151 1179 1184 1197 1215 1236 1263 1289 1316 1322 1345 1352 1358 1368 1410 1420 1428 1435 2196 2880 2894 2898 2956 2959 2959 2999 3002 3015 3016 3020 3022 3063 3073", "to_the_nearest_spectators_Å": ["H10–H(l) 2.11", "C15–H(l) 2.53", "C6–H(l) 2.60"]}}, "notes": ["On the clean face, the reactants are still whole on both sides of the saddle, so it only changes how they're bound.", "The two faces' tops are bound in unlike ways, so their difference includes a change of path."], "doubts": ["Some of these results are doubtful; see the notes after them."], "notes_on_the_results": {"doubts": ["Ir(MeCp)(chd)* has a ring that lies on the surface, and holds its Ir by only one carbon, so it's well on the way to splitting.", "Ir(MeCp)(chd)* on the clean face has a ring that lies on the slab, and holds its Ir by only one carbon, so it's well on the way to splitting.", "In rev-vdW-DF2 1 of 4 starts of Ir(MeCp)(chd)* on the clean face didn't stay as they were. The lowest of those became Ir(chd)* + (MeCp)*, 0.50 eV above the given state, which may be short-lived."]}, "run_times": ["a search for a fragment's layers with the learned potential PET-MAD (163 atoms): 3,599 s on 16 vCPUs (AMD EPYC).", "anneals by molecular dynamics, and relaxations with a learned potential, and not DFT (130 atoms): 64 s on one shared H100.", "relaxations with a learned potential, and not DFT (130 atoms): 1 s on one shared H100.", "rev-vdW-DF2 relaxation of a slab in our DFT code, 4 runs (130 atoms): 131 to 173 s each on 16 vCPUs (AMD EPYC).", "rev-vdW-DF2 single point on a slab in our DFT code, with a search for lower electronic states, 4 runs (130 to 158 atoms): 121 to 466 s each on 16 vCPUs (AMD EPYC).", "a search for a fragment's poses with the learned potential PET-MAD (148 atoms): 3,500 s on 16 vCPUs (Intel Xeon).", "a search for a step's saddles with the learned potential PET-MAD, 2 runs (148 to 158 atoms): 3,044 to 3,782 s each on 16 vCPUs (AMD EPYC).", "a search for a fragment's poses among spectators with the learned potential PET-MAD (158 atoms): 1,722 s on 16 vCPUs (AMD EPYC).", "rev-vdW-DF2 search for a saddle and its ends in our DFT code, with the learned potential PET-MAD choosing the steps (158 atoms): 2,507 s on 16 vCPUs (AMD EPYC).", "r²SCAN+rVV10 single point on a slab in our DFT code, with a search for lower electronic states, 2 runs (130 to 158 atoms): 260 to 549 s each on 16 vCPUs (AMD EPYC, Intel Xeon).", "optB88-vdW single point on a slab in our DFT code, with a search for lower electronic states, 2 runs (130 to 158 atoms): 151 to 171 s each on 16 vCPUs (Intel Xeon).", "RPBE single point on a slab in our DFT code, with a search for lower electronic states, 2 runs (130 to 158 atoms): 70 to 93 s each on 16 vCPUs (AMD EPYC).", "rev-vdW-DF2 force constants of an adsorbate by finite differences in our DFT code, 5 runs (158 atoms): 1,130 to 2,730 s each on 16 vCPUs (AMD EPYC, Intel Xeon)."]}